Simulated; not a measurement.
{"formula": "Ce3Zn22", "space_group": "I4_1/amd", "property": "magnetic ground state among collinear orders", "method": {"name": "r²SCAN", "program": "dft", "known_error": "On compounds of Ce, Yb and the actinides in our tests, it told rightly whether a magnet has a net moment or is an antiferromagnet in 29 of 41, and gave moments to 30 of 43 that have no magnetic order. Its competing phases and elements may have used any of our builds. Put on one zero, their energies agreed within 0.13 meV per atom in nine of ten, but about one magnetic run in fifty ended in another state."}, "notes": ["The moments are spins alone, and a site's is that within a sphere whose radius is about 0.4 of its atom's shortest bond.", "A label such as Ce1 counts that element's sites, in the structure's order.", "r²SCAN leaves the 4f electron of trivalent Ce at the Fermi level, which can make an insulator a metal. A partly filled 4f shell has several states in r²SCAN, and a calculation can end in one that is up to 0.1 eV per atom above the lowest.", "r²SCAN can give a metal moments that are too large, or that the real one lacks, and can choose the wrong order.", "The moment on Ce is the spin alone, without the orbital moment, which opposes the spin and is usually larger."], "caution": "Some of these results are doubtful; see the notes after them.", "structure": {"origin_choice": 2, "cell": {"a": 8.792, "c": 21.094}, "sites": [["Ce", "4a", 0, 0.75, 0.125], ["Ce", "8e", 0, 0.25, 0.2528], ["Zn", "8c", 0, 0, 0], ["Zn", "16h", 0, 0.0249, 0.377], ["Zn", "16h", 0, 0.0989, 0.7362], ["Zn", "16h", 0, 0.1035, 0.116], ["Zn", "32i", 0.2321, 0.007, 0.1888]], "relaxed_in": "r²SCAN", "starting_structure": "a calculated one from the Materials Project"}, "values": {"magnetic_order": "antiferromagnetic", "kind_of_order_is_decided_in_this_method": true, "net_moment_μB_per_formula_unit": 0.0, "site_moments_μB": {"Ce1": [0.92, -0.92], "Ce2": [0.94, -0.94]}, "list_of_orders": [{"order": "the ground state's order (spins opposed in half of the Ce2–Ce2 pairs at 4.40 Å, all at 5.16 Å and half of the Ce1–Ce2 pairs at 5.16 Å)", "energy_meV_per_magnetic_atom": -93}, {"order": "spins opposed in half of the Ce2–Ce2 pairs at 4.40 Å, none at 5.16 Å and half of the Ce1–Ce2 pairs at 5.16 Å", "energy_meV_per_magnetic_atom": -93}, {"order": "spins opposed in half of the Ce2–Ce2 pairs at 4.40 Å, all at 5.16 Å and none of the Ce1–Ce2 pairs at 5.16 Å", "energy_meV_per_magnetic_atom": -62}, {"order": "spins opposed in none of the Ce2–Ce2 pairs at 4.40 Å, none at 5.16 Å and all of the Ce1–Ce2 pairs at 5.16 Å", "energy_meV_per_magnetic_atom": 0}, {"order": "spins opposed in all of the Ce2–Ce2 pairs at 4.40 Å, all at 5.16 Å and half of the Ce1–Ce2 pairs at 5.16 Å", "energy_meV_per_magnetic_atom": 23}]}, "ground_state": {"method": "r²SCAN", "program": "dft", "energy_above_hull_meV_per_atom": 0}, "notes_on_the_results": {"notes": ["By their coarse meshes of k-points, the list's energies can be several meV off.", "Spins are opposed in half of the Ce2–Ce2 pairs at 4.40 Å and in all at 5.16 Å.", "This is the lowest state found from 19 collinear starts. The list's distances and energies, per Ce, are from rougher runs with fewer k-points, on the structure relaxed from parallel spins. With the full k-points, and relaxed only where that promised a gain, this state lies 65 meV per Ce below the state that parallel spins led to. Relaxing this order promised next to no gain, so its structure is the one to which the parallel start relaxed. Some spins of a parallel start turned over by themselves, so there is no relaxed parallel state to compare with. One of the rougher runs did end with its spins parallel, at +27 on the list's scale. The list leaves out further states, from +9.3 up."]}}